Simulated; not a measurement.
{"formula": "HfCu12", "space_group": "I4/mmm", "property": "orbital make-up of the electronic states", "method": {"name": "r²SCAN, with Löwdin's projections of the states", "program": "our DFT code", "known_error": "In our tests on 61 crystals, our DFT code and VASP agreed within 0.05 eV on a centre and 1 point on a share nine times in ten, but another choice of orbitals often changes a share by 10 to 60% of itself, and typically moves a centre by 0.1 eV, or by 0.3 for an early metal's d and 0.7 for a metal's p."}, "notes": ["Our DFT code projects the states on free atoms' orbitals, made orthogonal by Löwdin's method, and our own script averages over energy, so counts and shares are approximate.", "A shell's centre is the mean energy of the middle 80% of its filled states, over all its element's atoms, and its marks are the means around their 10% and 90% points. Its count includes its share of the bonds, so a formally empty shell has one too.", "Energies are from the Fermi level, and states are counted down to −12 eV, or −17 for Hf 5d. A shell may have gaps between its marks, so its centre is a mean and needn't be a level. Weight in a distant band can pull a mark far out, and the centre too.", "Densities of states are of both spins, and are converged to about 5%, except beside narrow peaks and in dips. Those at the Fermi level are averaged over about 0.1 eV, so beside a steep edge they take in its tail.", "These states are calculated without spin–orbit coupling, which would split Hf 5d."], "caution": "Some of these results are doubtful; see the notes after them.", "values": {"filled_shells": {"Hf 5d": {"electrons_per_atom": 3.1, "centre_eV": -2.8, "lower_mark_eV": -5.7, "upper_mark_eV": -0.3}, "Cu 3d": {"electrons_per_atom": 9.8, "centre_eV": -3.2, "lower_mark_eV": -4.8, "upper_mark_eV": -1.9}}, "states_at_the_fermi_level_per_eV_per_atom": 0.37, "mean_states_per_eV_per_atom_in_ranges_from_the_fermi_level": {"−1.5 to 0 eV": 0.39, "−0.3 to 0 eV": 0.36, "0 to 0.3 eV": 0.46, "0 to 1.5 eV": 0.41}, "shares_at_the_fermi_level_percent": {"Cu 3d": 27, "Hf 5d": 23, "the rest": 50}, "states_at_the_fermi_level_per_eV_per_atom_of_its_element": {"Hf 5d": 1.11, "Cu 3d": 0.11}}, "structure": {"cell": {"a": 8.286, "c": 4.705}, "sites": [["Hf", "2a", 0, 0, 0], ["Cu", "8f", 0.25, 0.25, 0.25], ["Cu", "8i", 0.3526, 0, 0], ["Cu", "8j", 0.2861, 0.5, 0]], "relaxed_in": "r²SCAN", "starting_structure": "a calculated one from the Alexandria database"}, "ground_state": {"method": "r²SCAN", "program": "our DFT code", "energy_above_hull_meV_per_atom": 65, "magnetic_order": "none"}, "notes_on_the_results": {"notes": ["Within 1.5 eV of the Fermi level the density of states, per eV and atom and averaged over about 0.1 eV, is highest (0.57) at +0.35 eV. Within 1.5 eV of the Fermi level it is lowest (0.26) at +1.35 eV.", "The rest of the states lies in shells that aren't named, such as most elements' outer s, or in no orbital, as between the atoms. At the Fermi level it is so large that the named shells are a poor description. Most metals' empty p shells aren't projected on, so their neighbours' counts and shares take in part of that weight."]}, "run_times": {"this_property": ["Our DFT code, r²SCAN single point with density of states (13 atoms, 9×9×9 k-mesh, 16×16×16 k-mesh for the density of states): 46 s on 16 vCPUs (AMD EPYC)."]}}